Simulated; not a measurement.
{"formula": "CuFeO2", "space_group": "R-3m", "property": "band gap", "method": {"name": "HSE06, without phonons or spin–orbit coupling", "program": "dft", "known_error": "In our tests on 44 magnetic insulators of 3d metals, HSE06 missed the measured gap, mostly an edge of absorption, by 0.7 eV on average, and was usually too wide."}, "notes": ["Whether the gap is direct is judged in the zone of the magnetic cell, which is 4 times as large as the crystal's primitive cell and folds its bands.", "The remaining notes are on the crystal's structure and ground state.", "r²SCAN binds monovalent Cu in oxides too weakly against divalent Cu and the metal, by about 0.1 eV for each Cu atom in our test against measurement. So it makes Cu₂O unstable against CuO and Cu, though the real one is stable.", "r²SCAN+U can choose the wrong magnetic order, or give one to a crystal that really has none."], "caution": "The crystal's structure or ground state is in some doubt; see the notes after the results.", "structure": {"cell": {"a": 3.039, "c": 17.134}, "sites": [["Cu", "3a", 0, 0, 0], ["Fe", "3b", 0, 0, 0.5], ["O", "6c", 0, 0, 0.1066]], "relaxed_in": "r²SCAN+U (U = 2.5 eV on Fe)", "starting_structure": "a measured one from the Crystallography Open Database"}, "values": {"band_gap_eV": 1.69, "gap_type": "indirect", "least_direct_gap_eV": 1.88, "sizes_of_the_largest_moments_within_atomic_spheres_μB": {"Fe": 4.05, "O": 0.26}}, "measured": ["The measured optical gap is 1.47 eV, at an unstated temperature, taken here to be of the form with space group R-3m (quoted by Jin and Chumanov, RSC Advances, 2016).", "A measured optical gap includes the effect of vibrations, which usually narrow it, by as much as 1 eV in the widest gaps. The exciton's binding lowers it too, and only some calculations include that. It can lie above a calculated one where the gap is indirect or forbidden, or where it is read from a Tauc plot, which depends on the kind of transition that is assumed.", "Measured: band gap 1.15 eV (optical).", "Measured: band gap 1.5 eV (p-type).", "Measured: band gap 1.5 eV (delafossite, indirect, approximate).", "Measured: ordered moment 4.4 μB (delafosite, for Fe).", "Measured: ordered moment 4.4 μB (for Fe, by neutron diffraction)."], "ground_state": {"method": "r²SCAN+U", "program": "dft", "energy_above_hull_meV_per_atom": 12, "band_gap_eV": 0.93, "magnetic_order": "antiferromagnetic"}, "notes_on_the_results": {"notes": ["The remaining notes are on the crystal's structure and ground state.", "In its magnetic order, a distortion strains the crystal by up to 0.2%, which is averaged out in the structure that is given."]}, "run_times": {"this_property": ["HSE06 single point with band energies (16 atoms, 48 k-points, bands at 5 k-points, spin-polarised): 33 min on 16 vCPUs (AMD EPYC)."]}}